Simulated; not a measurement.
{"formula": "VRh3", "space_group": "Pmmn", "property": "plasma frequency and Fermi velocity", "method": {"name": "r²SCAN", "program": "The DFT code and BoltzTraP2 26.3.1", "known_error": "In our tests on 28 metals, its plasma frequencies missed the measured ones by 13% in the median and were mostly too high, most of all in the magnets Fe and FeSn, at 1.7 and 2.6 times the measured."}, "notes": ["BoltzTraP2 interpolated the bands from 2079 irreducible k-points. The sums over the Fermi surface are at 300 K, without spin–orbit coupling. The plasma frequency is Drude's, unscreened. All electrons are taken to have one mean free path λ, which isn't calculated. Correlations that make electrons heavier are left out."], "caution": "The crystal's structure or ground state is in some doubt; see the notes after the results.", "structure": {"origin_choice": 2, "cell": {"a": 4.265, "b": 5.396, "c": 4.674}, "sites": [["V", "2a", 0.25, 0.25, 0.1691], ["Rh", "2b", 0.25, 0.75, 0.1631], ["Rh", "4e", 0.25, 0.0028, 0.6714]], "relaxed_in": "r²SCAN", "starting_structure": "a calculated one from the Alexandria database"}, "values": {"plasma_frequency_eV": 4.2, "rms_fermi_velocity_1e5_m_per_s": 3.35, "resistivity_times_mean_free_path_1e-16_ohm_m2": 10.2, "lowest_plasma_frequency_eV": 3.71, "highest_plasma_frequency_eV": 4.63, "resistivity_times_mean_free_path_along_best_axis_1e-16_ohm_m2": 8.86, "resistivity_times_mean_free_path_along_worst_axis_1e-16_ohm_m2": 13.2}, "ground_state": {"method": "r²SCAN", "program": "dft", "energy_above_hull_meV_per_atom": 43, "magnetic_order": "none"}, "notes_on_the_results": {"notes": ["The plasma frequency is 4.63 eV along b, 4.22 along c and 3.71 along a, with a root mean square of 4.20. On their own k-mesh, these sums have 0.81 states per eV and atom at the Fermi level.", "The resistivity times λ is 8.86 × 10⁻¹⁶ Ω m² along b, 9.38 along c and 13.2 along a, with a harmonic mean of 10.2.", "The remaining notes are on the crystal's structure and ground state.", "The crystal lies 43 meV per atom above another structure of this formula, one from the Materials Project in space group P6_3/mmc.", "Another structure of this formula, a measured one (COD 1523066) in space group Pm-3m, lies 34 meV per atom below the crystal."]}, "run_times": {"this_property": ["r²SCAN single point with band energies (8 atoms, 420 k-points, bands at 128 k-points): 30 s on 4 vCPUs (Intel Xeon).", "r²SCAN single point with band energies, 7 runs (8 atoms, 420 k-points): from 8 s (bands at 784 k-points) to 32 s (bands at 1,039 k-points) on 16 vCPUs, summing to 1.8 min.", "BoltzTraP2, band interpolation and Boltzmann transport, 4 runs (8 atoms, 8 bands): from 7 s (128 irreducible k-points) to 34 s (2,079 irreducible k-points) on 4 vCPUs (AMD EPYC), summing to 58 s.", "Together these used 34 vCPU-minutes."]}}